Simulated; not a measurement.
{"property": "adsorption energy", "adsorbate": "OsCp2", "adsorbate_name": "bis(cyclopentadienyl)osmium", "adsorbate_formula": "C10H10Os", "surface": "α-cristobalite SiO₂(101) with 4.9 single silanols per nm²", "series": ["Adsorption of the compounds MCp2 on α-cristobalite SiO₂(101) with 4.9 single silanols per nm², changing the central atom M", "Adsorption of OsCp2 on the metals, nitrides and oxides that meet in selective deposition, changing the surface"], "definition": "The energy of the slab with one adsorbate, less those of the relaxed clean slab and the free adsorbate, so that a negative one means binding. It has no zero-point, thermal or spin–orbit term.", "method": "Plane-wave PAW DFT, with a dipole correction and Gaussian smearing of 0.01 eV, extrapolated to none. r²SCAN+rVV10 relaxed the slabs at a cutoff of 570 eV with the Γ point. rev-vdW-DF2, RPBE-D3, HSE06-D3 and ωB97M-V are self-consistent single points on those structures, at 510 eV (570 for ωB97M-V). D3 is the dftd3 library's, with zero damping for RPBE and Becke–Johnson damping for HSE06. The free adsorbate is in a box, at Γ, relaxed from a conformer that the learned potential OrbMol chose. The DFT code's cutoffs are the middle of a smooth edge, and its single points have its search for lower electronic states. The slab's runs have no spin, and that with the adsorbate was tested for a magnetic state.", "slab": "The slab was cut from the bulk crystal, with two sheets of tetrahedra. Its lowest layers are held at the bulk's places, and their cut bonds are capped with H. Its top was annealed with the learned potential PET-MAD-S 1.6, and r²SCAN+rVV10 then chose among several forms. Its cell has 64 O, 32 Si and 16 H, and one adsorbate on one side, which is 0.61 per nm².", "search": "The learned potential PET-MAD with D3 and another learned potential proposed poses from 240 starts and 48 further moves. DFT took a few steps in 14 trials, and went on to relax 4. The search was for the whole molecule, and didn't look for its reactions, whose products may lie much lower. A further search with PET-MAD, from 80 more starts, let the molecule's ligands slip on its metal, and DFT's trials include its best whole poses. Starts were put in contact, so a barrier may lie between the gas and a structure here.", "known_errors": "Against 14 measured energies of small molecules on hydroxylated silica, r²SCAN+rVV10 failed our check. It missed them by 0.51 eV on average (95% of their mean), mostly binding too strongly, and changes between like cases by 0.30 eV (326%). The other methods' errors in the energies were 83% in rev-vdW-DF2, 78% in RPBE-D3, 101% in HSE06-D3 and 93% in ωB97M-V. All but one of those cases set a powder against the best site of a small patch of glass, which has deep hollows and strained Si. They leave out additions across a Si–O bond, by a rule made after the first results. On quartz, the one crystal, r²SCAN+rVV10's error was 5%. None of those adsorbates had Os. In 76 adsorptions of molecules on silicon and, less often, its oxide and nitride, mostly weak ones, the mean differences from our values corrected to CCSD(T) were 8% (0.05 eV) for r²SCAN+rVV10, 10% for rev-vdW-DF2, 12% for ωB97M-V, 15% for RPBE-D3 and 17% for HSE06-D3. In 70 random cases, two searches that were at least as thorough as this one differed by over 0.05 eV in five (by up to 1.2 eV, or about 50%), and in a sixth only one of them found a minimum with the molecule whole. So a lower structure is missed in a few per cent or more. In 25 cases, 1.3 to 2 times the area moved the energy by 0.02 eV on average (1%), and 0.19 at most. In 27 cases on nine crystalline faces, a slab half as thick again moved it by 0.01 eV on average (1%) and 0.08 at most, but on rutile TiO₂(110) the thickness moved it by up to 0.3 eV (12%).", "adsorption_energy_eV": {"r²SCAN+rVV10": -0.85, "rev-vdW-DF2": -0.72, "RPBE-D3": -0.79, "HSE06-D3": -0.92, "ωB97M-V": -0.89}, "agreement": "The 5 functionals agree on the sign. They span 0.20 eV, or 24% of r²SCAN+rVV10's value.", "log10_of_the_desorption_rate_per_s": {"about": "Only an estimate, which takes the binding energy for the barrier. Its prefactor of 1e16 per second is assumed, and could be off by two or three powers of ten. Each 0.1 eV of error in the energy is about another, and r²SCAN+rVV10 mostly binds too strongly, so the true rate is probably higher, and may lie outside the range. A reaction may come first.", "150 °C": {"r²SCAN+rVV10": 6, "range_over_the_functionals": [5, 7]}, "300 °C": {"r²SCAN+rVV10": 9, "range_over_the_functionals": [8, 10]}}, "in_r²SCAN+rVV10": {"geometry": {"about": "A bond here is a distance within 0.4 Å of the sum of two covalent radii, or 0.3 Å with H.", "binding": "No atom of it is within bonding distance of the surface, and it has no ordinary hydrogen bond.", "pair_that_comes_nearest_to_a_bond_ang": {"adsorbate Os to surface H": 2.58}, "height_of_its_lowest_C_over_the_outermost_O_ang": 0.82, "its_most_changed_bonds_free_and_adsorbed_ang": {"Os–C": [[2.181, 2.201], [2.181, 2.196], [2.181, 2.195], [2.181, 2.19]]}, "largest_move_in_the_slab_but_for_H_ang": {"O": 0.26}, "shortest_distance_to_its_periodic_images_ang": 8.65}, "parts_of_the_energy_eV": {"straining_the_slab": 0.16, "straining_the_adsorbate": 0.04, "joining_the_two_in_those_shapes": -1.05}, "rVV10's_term_within_the_whole_eV": -0.43, "bader_charges_e": {"net_on_the_adsorbate's_atoms": 0.07}, "dipole_of_the_free_adsorbate_debye": 0.0, "shift_of_the_vacuum_level_on_adsorption_eV": -0.48, "structure": {"about": "In Å, from the slab's nearest atom, with z along the outward normal.", "cell_ang": [[12.857, 0.0, 0.0], [-2.052, 12.692, 0.0], [0.0, 0.0, 29.0]], "adsorbate": ["Os -0.52 -1.63 1.93", "C -2.22 -2.90 1.44", "C -2.48 -2.22 2.67", "C -2.49 -0.81 2.42", "C -2.24 -0.61 1.03", "C -2.06 -1.90 0.42", "H -2.13 -3.96 1.29", "H -2.64 -2.69 3.63", "H -2.67 -0.04 3.15", "H -2.23 0.34 0.52", "H -1.88 -2.09 -0.63", "C 1.39 -0.54 1.96", "C 1.55 -1.73 1.18", "C 1.29 -2.85 2.03", "C 0.99 -2.35 3.34", "C 1.04 -0.92 3.29", "H 1.57 0.47 1.61", "H 1.83 -1.78 0.14", "H 1.33 -3.89 1.74", "H 0.75 -2.94 4.21", "H 0.87 -0.25 4.12"], "nearest_atoms_of_the_slab": ["H 0.00 0.00 0.00", "O -1.73 -5.71 -0.45", "O -1.38 -0.64 -2.63", "O 0.97 -1.59 -2.27", "H 3.89 -0.23 -0.32", "O 4.10 -2.69 -0.79", "H -4.61 -2.49 0.20", "O -2.73 -4.08 -2.21", "O -3.88 -0.67 -1.80", "O 0.21 0.54 -0.80", "O -0.15 -3.96 -1.78", "O 3.84 0.73 -0.38", "Si -1.42 -4.96 -1.87", "Si -2.83 0.05 -2.79", "Si 0.13 -0.21 -2.24", "O -2.66 1.60 -2.39", "H -1.47 -6.63 -0.38", "H -4.19 -5.85 -0.40", "Si 0.88 -3.14 -2.71", "O 2.36 -3.75 -2.49", "H 4.97 -2.78 -0.38", "H 0.26 2.95 -0.33", "O -5.38 -2.32 -0.35", "H -2.35 3.65 -0.50", "Si -5.13 -1.70 -1.83", "Si 3.91 -3.38 -2.25", "O -3.27 3.66 -0.81", "O -4.90 -2.85 -2.95"]}}, "orbital_levels_from_the_vacuum_eV": {"about": "A thin slab's edges differ from a thick crystal's, and may be those of either face. An empty level within 1.2 eV of the vacuum is left out.", "r²SCAN+rVV10": {"clean_slab_over_the_whole_zone": {"highest_filled": -8.31, "lowest_empty": -1.59}, "free_adsorbate": {"highest_filled": -4.75}, "with_the_adsorbate_on_the_mesh": {"highest_filled": -5.06, "shares_of_those_on_the_adsorbate": [0.99]}}, "HSE06": {"clean_slab_over_the_whole_zone": {"highest_filled": -9.17, "lowest_empty": -1.4}, "free_adsorbate": {"highest_filled": -5.4}, "with_the_adsorbate_on_the_mesh": {"highest_filled": -5.66, "shares_of_those_on_the_adsorbate": [0.99]}}}, "runs_below": "They are those on the slab with its adsorbate, and any that ran out of memory. The references' had like inputs, and are left out with their warnings. The first steps were stopped after six on purpose, which the DFT code can call a failure.", "run_times": ["relaxations with a learned potential, and not DFT (133 atoms): 49 s on one shared H100.", "search for poses with the learned potential PET-MAD-S 1.6.0 and D3, 2 runs (133 atoms): 1,484 to 1,560 s each on 16 vCPUs (AMD EPYC, Intel Xeon).", "r²SCAN+rVV10 first steps from several poses in the DFT code, 4 runs (133 atoms): 245 to 492 s each on 8 vCPUs (AMD EPYC, Intel Xeon).", "r²SCAN+rVV10 relaxation, 5 runs (133 atoms): 42 to 365 s each on 8 vCPUs (AMD EPYC).", "run in the DFT code that needed more memory, 2 runs: 161 to 192 s each on 8 vCPUs (AMD EPYC).", "r²SCAN+rVV10 single point, 2 runs (133 atoms): 135 to 266 s each on 16 vCPUs (AMD EPYC, Intel Xeon).", "rev-vdW-DF2 and RPBE single points (133 atoms): 74 s on 8 vCPUs (AMD EPYC).", "HSE06 single point (133 atoms): 13 s on one H200.", "ωB97M-V single point (133 atoms): 21 s on one H200."]}